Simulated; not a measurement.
{"formula": "AgAuZn", "space_group": "P6_3/mmc", "property": "electric field gradients and quadrupole couplings", "method": {"name": "r²SCAN", "program": "dft", "known_error": "These runs use's own PAW data, which differ from the ground state's."}, "notes": ["The gradients are for atoms at rest. Vzz is the tensor's principal value of largest size. A coupling is the size of eQVzz/h, for the isotope's tabulated quadrupole moment Q (Stone, IAEA, INDC(NDS)-0833, 2021).", "Spin–orbit coupling is left out, which can move the gradients at and beside Au. In our tests it moved some heavy elements' by next to nothing, and Bi's in Bi₂Se₃ by over half."], "caution": "Some of these results are doubtful; see the notes after them.", "structure": {"cell": {"a": 4.49, "c": 5.62}, "sites": [["Ag", "2a", 0, 0, 0], ["Au", "2c", "1/3", "2/3", 0.25], ["Zn", "2d", "1/3", "2/3", 0.75]], "relaxed_in": "r²SCAN", "starting_structure": "a guess, made by putting other elements into another crystal's structure, and relaxing or resizing it with learned potentials"}, "values": {"sites": {"Ag": {"Vzz_1e21_V_per_m2": -2.92, "asymmetry": 0.0}, "Au": {"Vzz_1e21_V_per_m2": 8.95, "asymmetry": 0.0, "Vzz_axis": "along c (towards a neighbouring Zn)", "isotope": "197Au", "quadrupole_coupling_size_MHz": 118, "highest_NQR_line_MHz": 59.2}, "Zn": {"Vzz_1e21_V_per_m2": 3.38, "asymmetry": 0.0, "isotope": "67Zn", "quadrupole_coupling_size_MHz": 9.96, "highest_NQR_line_MHz": 2.99}}}, "ground_state": {"method": "r²SCAN", "program": "dft", "energy_above_hull_meV_per_atom": 0, "magnetic_order": "none"}, "notes_on_the_results": {"notes": ["At Au, a coarser mesh of k-points changes the gradient by 7%.", "By Löwdin's projections in the DFT code, Au's d orbitals hold 9.79 electrons, and dxy + dx²−y² − (dxz + dyz)/2 − dz² is −0.03, with z along the axis of Vzz. These counts move charge from anions to cations, so they compare only between sites with like neighbours, and to about 0.03 electron. A positive imbalance makes Vzz more positive, but uneven p orbitals, which aren't counted, often outweigh it.", "The gradient at Au is less sure than the known error says. Those of linear gold(I) were 11 to 38% too small, and those of square-planar gold(III) up to 1.9 mm/s off, most of all where the measured one is near zero.", "At Ag and Zn, a coarser mesh of k-points may change the gradient by up to a quarter, or by 0.04 × 10²¹ V/m² where it is small.", "The remaining notes are on the crystal's structure and ground state.", "Learned potentials relaxed some other structures of this formula and put them higher, and DFT didn't calculate them, so one may still be lower."]}, "run_times": {"this_property": ["r²SCAN single point with electric field gradients (6 atoms, 4,860 k-points): 30 s on 4 vCPUs (Intel Xeon).", "r²SCAN single point with electric field gradients on a coarser k-mesh as a check (6 atoms, 2,352 k-points): 19 s on 4 vCPUs (Intel Xeon).", "r²SCAN single point (6 atoms, 1,089 k-points): 15 s on 4 vCPUs (AMD EPYC).", "Together these used 4.3 vCPU-minutes."]}}